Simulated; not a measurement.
{"formula": "Pd2Cu2Au5", "space_group": "P-1", "property": "optical response and colour of a metal", "method": {"name": "r²SCAN", "program": "dft", "known_error": "In our tests on 21 metals, its reflectance near 633 nm missed the measured one by 4 percentage points in the median, but by 19 to 28 in copper, TiN and AuAl₂, and in an earlier test by 38 in VN."}, "notes": ["The spectrum is that of independent particles, without local fields or spin–orbit coupling. The free electrons' damping isn't calculated, but taken as 0.1 eV. The transitions between bands are smeared by 0.1 eV, and their lifetimes, which would smooth peaks and dips, are left out.", "A reflectance is a flat surface's at normal incidence, and the colour is that of its mirror reflection in daylight. They and ε are means over polarisations. The film is free-standing and has that mean ε, and the sunlight is AM1.5G. The sphere is far smaller than the wavelength, and a value for a range is a mean over photon energy.", "r²SCAN puts the filled d bands of Cu and Au too high, so any transitions from them begin too low, in a true metal by some tenths of an eV.", "The lowest plasmon is taken as the first energy at which ε₁ rises through zero with an ε₂ under 2, or under 5 if that zero is sharp."], "structure": {"cell": {"a": 4.896, "b": 4.898, "c": 7.351, "alpha": 89.56, "beta": 70.61, "gamma": 60.06}, "sites": [["Pd", "2i", 0.1204, 0.7688, 0.3255], ["Cu", "2i", 0.3382, 0.3387, 0.9998], ["Au", "1a", 0, 0, 0], ["Au", "2i", 0.2158, 0.554, 0.6767], ["Au", "2i", 0.4423, 0.1062, 0.3228]], "relaxed_in": "r²SCAN", "starting_structure": "a calculated one from the Alexandria database"}, "values": {"unscreened_plasma_energy_of_free_electrons_eV": 6.68, "least_unscreened_plasma_energy_over_polarisations_eV": 5.79, "polarisation_of_plasmon_and_onset": "in the direction in which the crystal conducts best", "lowest_plasmon_eV": null, "interband_onset_eV": null, "reflectance_percent": {"450 nm": 52, "550 nm": 58, "633 nm": 63, "650 nm": 64}, "permittivity_at_633_nm": {"ε1": -8.6, "ε2": 14}, "interband_ε2": {"0.5 eV": 59, "0.75 eV": 26, "1 eV": 13, "1.25 eV": 15, "1.5 eV": 15, "2 eV": 13, "3 eV": 9.3, "5 eV": 5.0}, "plasmonic_quality_−ε1/ε2_at_633_nm": 0.62, "colour_CIELAB": {"L*": 81, "a*": 2, "b*": 6, "C*": 6}, "sunlight_absorbed_by_an_opaque_piece_percent": 31, "daylight_through_a_10_nm_film_percent": 32, "width_of_hyperbolic_range_eV": 0.0, "absorption_of_a_small_sphere_in_water_um2_per_um3": {"400 to 700 nm": 23, "700 to 1350 nm": 4.9}, "mean_interband_ε2_from_800_to_2500_nm": 21}, "ground_state": {"method": "r²SCAN", "program": "dft", "energy_above_hull_meV_per_atom": 23, "magnetic_order": "none"}, "notes_on_the_results": {"notes": ["The free electrons' plasma energy is 6.68 eV (7.2 at 32° from a, 7.0 at 6° from b and 5.8 at 13° from c). The plasmon is given for light polarised in the direction in which the crystal conducts best. That polarisation's ε₁ first rises through zero at 5.64 eV, but with an ε₂ of 4.4 that is too damped to count as a plasmon. With such a loss a zero counts only if its width is under a fifth of its energy, and this one's width is more than that energy. That polarisation has no plasmon up to 24 eV.", "For light polarised in the direction in which the crystal conducts best, the ε₂ of the transitions between bands is already over 1 at 0.3 eV, the lowest energy that is looked at, so no onset is given.", "The absorption of a small sphere of it in water has no strong, clear peak between 0.5 and 5 eV, but rises to 83 μm² per μm³ by 5 eV. The sphere's plasmon needs ε₁ near −3.5 and a small ε₂.", "From 5.55 eV to 5.98 eV, ε₁ is negative for one polarisation and positive for another. But to count as hyperbolic it has to be larger in size than ε₂ in both, and no such range is 0.05 eV wide. Within that stretch it comes nearest at 5.63 eV, where ε is −0.14 + 4.6i at 52° from c and 0.12 + 4.3i at 39° from c."]}, "run_times": {"this_property": ["r²SCAN single point with independent-particle optics (9 atoms, 486 k-points, 140 bands, k·p interpolation between the k-points): 2.5 min on 16 vCPUs (AMD EPYC)."]}}